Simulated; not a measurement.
{"formula": "Y2Ir5AlB2", "space_group": "P4/mbm", "property": "plasma frequency and Fermi velocity", "method": {"name": "r²SCAN", "program": "The DFT code and BoltzTraP2 26.3.1", "known_error": "In our tests on 28 metals, its plasma frequencies missed the measured ones by 13% in the median and were mostly too high, most of all in the magnets Fe and FeSn, at 1.7 and 2.6 times the measured."}, "notes": ["BoltzTraP2 interpolated the bands from 1280 irreducible k-points. The sums over the Fermi surface are at 300 K, without spin–orbit coupling. The plasma frequency is Drude's, unscreened. All electrons are taken to have one mean free path λ, which isn't calculated. Correlations that make electrons heavier are left out."], "values": {"plasma_frequency_eV": 2.09, "rms_fermi_velocity_1e5_m_per_s": 3.55, "resistivity_times_mean_free_path_1e-16_ohm_m2": 44.3, "lowest_plasma_frequency_eV": 1.77, "highest_plasma_frequency_eV": 2.62, "resistivity_times_mean_free_path_along_best_axis_1e-16_ohm_m2": 25.5, "resistivity_times_mean_free_path_along_worst_axis_1e-16_ohm_m2": 70.2}, "structure": {"cell": {"a": 9.594, "c": 3.1}, "sites": [["Y", "4g", 0.1775, 0.6775, 0], ["Ir", "2c", 0, 0.5, 0.5], ["Ir", "8j", 0.0679, 0.2192, 0.5], ["Al", "2a", 0, 0, 0], ["B", "4g", 0.3782, 0.8782, 0]], "relaxed_in": "r²SCAN", "starting_structure": "a calculated one from the Alexandria database"}, "ground_state": {"method": "r²SCAN", "program": "dft", "energy_above_hull_meV_per_atom": 12, "magnetic_order": "none"}, "notes_on_the_results": {"notes": ["The plasma frequency is 1.77 eV in the ab plane and 2.62 along c, with a root mean square of 2.09. On their own k-mesh, these sums have 0.19 states per eV and atom at the Fermi level.", "The resistivity times λ is 70.2 × 10⁻¹⁶ Ω m² in the ab plane and 25.5 along c, with a harmonic mean of 44.3."]}, "run_times": {"this_property": ["r²SCAN single point with band energies, 10 runs (20 atoms, 144 k-points): from 9 s (bands at 90 k-points) to 61 s (bands at 640 k-points) on 16 vCPUs, summing to 5.9 min.", "BoltzTraP2, band interpolation and Boltzmann transport, 5 runs (20 atoms, 12 bands): from 3 s (42 irreducible k-points) to 13 s (1,280 irreducible k-points) on 4 vCPUs (AMD EPYC), summing to 30 s.", "Together these used 97 vCPU-minutes."]}}